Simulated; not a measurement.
{"formula": "YScCS", "space_group": "P6_3mc", "property": "spin–orbit splittings at the band edges", "method": {"name": "r²SCAN with spin–orbit coupling", "program": "dft", "known_error": "In our tests on 11 semiconductors with no atom heavier than tellurium, r²SCAN's split-off energies were typically 5% under the measured ones (in Carrier and Wei, arXiv:cond-mat/0403409), while its gaps are usually too narrow, and its spin splittings have had only one test against measurement (Sakano et al., arXiv:1205.3005)."}, "notes": ["The bands, and so the gap, were made self-consistent with spin–orbit coupling, with no atom moved."], "caution": "Some of these results are doubtful; see the notes after them.", "values": {"r²SCAN_gap_without_the_coupling_eV": 0.21, "r²SCAN_gap_with_the_coupling_eV": 0.2, "valence_top_at": "Γ", "conduction_bottom_at": "M", "valence_spin_splitting_meV": 0, "valence_spin_splitting_coefficient_α_eV_Å": "under 0.05", "conduction_spin_splitting_meV": 0, "conduction_spin_splitting_coefficient_α_eV_Å": 0.05}, "structure": {"cell": {"a": 3.584, "c": 12.419}, "sites": [["Y", "2b", "1/3", "2/3", 0], ["Sc", "2b", "1/3", "2/3", 0.2936], ["C", "2a", 0, 0, 0.3915], ["S", "2b", "1/3", "2/3", 0.6555]], "relaxed_in": "r²SCAN", "starting_structure": "a calculated one from the Open Quantum Materials Database"}, "ground_state": {"method": "r²SCAN", "program": "dft", "energy_above_hull_meV_per_atom": 52, "magnetic_order": "none"}, "notes_on_the_results": {"notes": ["r²SCAN's gap with the coupling, 0.20 eV, is well under HSE06's with spin–orbit coupling, 0.58, which can make the spin splittings many times too large.", "Without the coupling, neither edge is a threefold level that lies clear of the other bands, so no split-off energy is given.", "Spins at the valence edge: the band's two branches lie within 1 meV of each other. Near Γ they have no splitting that is linear in k, or one with a coefficient under 0.05 eV Å.", "Spins at the conduction edge: the band's two branches lie within 1 meV of each other. Near M they part by 2αk, with a linear coefficient α of 0.05 eV Å along [0 1 0] and next to nothing across it. The spins keep mostly to one axis, along [2 1 0]. Their component along it makes up 95% of their squared length, with each direction of k weighted by its splitting squared. The points that are equivalent to it, or nearly, have other axes, and over them all the share is 50%. Rashba's pattern makes up 73% of the spins' squared length, with the same weights.", "The remaining notes are on the crystal's structure and ground state.", "In r²SCAN, a gap as narrow as this crystal's is often half the real one, or less."]}, "run_times": {"this_property": ["r²SCAN+SOC single point with band energies (8 atoms, 192 k-points, with a search for the band edges over many further k-points): 7 s on 16 vCPUs (AMD EPYC)."]}}